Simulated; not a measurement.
{"fragment": "Ti(N(CH3)2)3", "formula": "TiC6H18N3", "face": "Ti₅Si₃(0001)", "about": "Part of a network of reactions for the thermal atomic layer deposition of Ti5Si3 on itself. The slab was cut from the crystal at rev-vdW-DF2's lattice (a = 7.444, c = 5.105 Å), and is 7.7 Å thick, with its lowest 53% of atoms held and Si and Ti outermost. In rev-vdW-DF2 it had the lowest surface energy of 13 endings of 3 low-index faces that aren't polar, each in its smallest cell, at chemical potentials midway between those of the film's equilibria with its two neighbouring solids. It's a magnet in rev-vdW-DF2, with up to 0.3 μB on an atom, and the learned potentials that proposed its structures take no spin. In rev-vdW-DF2's tests of this slab with Cl, CO and an adatom, a finer k-mesh than the energies' moved an energy of adsorption by up to 0.005 eV (0.2%), and more held layers by 0.08 eV (3.8%), where the percentages are of those energies' mean size. The moments lie in the slab's held underside, and the calculated crystal has none. They vary by a few μB a cell with the method and the k-mesh, at little cost in energy. r²SCAN+rVV10 would make the clean slab a stronger magnet, and 10 meV an atom lower than without spin, but that state isn't used.", "method": "Plane-wave PAW DFT. rev-vdW-DF2 made the structures and vibrations, from starts that learned potentials proposed, and r²SCAN+rVV10, optB88-vdW and RPBE are single points on those structures. optB88-vdW is close kin to rev-vdW-DF2, so their agreement shows little, and RPBE has no dispersion, so it binds large fragments too weakly. A star marks what is adsorbed. Each fragment is alone in its cell on a clean face, where a film that grows is crowded and rough. Energies are electronic, with no zero-point energy unless they say so. The slab is Ti54Si36, with its lowest 48 atoms held, in a cell of 1.44 nm² by 25 Å, with a dipole correction. Its k-mesh is 2×2 shifted for structures and 2×2 shifted for energies, which are extrapolated from a Gaussian smearing of 0.2 eV. Each energy had a search for lower electronic states. rev-vdW-DF2's also tested for a magnet, and the other methods have spin only where it found one. Free molecules and solids were relaxed in rev-vdW-DF2 too, in cells and meshes of their own, and each method has one cutoff for them and the slab. Atoms count as bonded within 1.22 times the sum of their covalent radii plus 0.1 Å, and hollows of different stacking aren't told apart. Wavenumbers are with the slab held still, so by the reduced mass the stretch of a bond to one of its atoms is too low, by up to about half where that atom is much the lighter.", "search": "The learned potential PET-MAD relaxed 112 starts, which were made by docking it at random sites. It then tried 96 changes to the lowest. Another learned potential relaxed 144 more starts. DFT relaxed 4 of the proposed structures.", "known_errors": ["Against 9 binding energies of H, O and small molecules on Ru, Rh and Ir, derived from measurements, the mean absolute error was 0.33 eV (29% of the mean size) in rev-vdW-DF2, 0.49 (43%) in r²SCAN+rVV10, 0.33 (29%) in optB88-vdW and 0.29 (25%) in RPBE. In rev-vdW-DF2, all of them were too strong. RPBE's error is mostly that of NH₃ and two alkanes, which it binds too weakly or not at all. In rev-vdW-DF2, 7 differences between them of over 0.2 eV (0.61 on average) were 25% off, and 100% had the right sign. So rev-vdW-DF2 missed our pass mark (0.2 eV and 25%, with differences under 50% off and 85% right in sign). Trends between faces are barely tested. No measured case had a halogen, a precursor or a large ligand, or was on Mo or a compound.", "In all 26 whole reactions that were checked against tabulated enthalpies (of metal halides, carbonyls and RuO₄), all four methods put the way from the gaseous precursor to the film too far uphill, by a mean 1.6 to 1.9 eV a molecule (47% to 57% of the mean size). Their spread doesn't show this error, and how it's shared among the steps is unknown.", "A random 75 early fragments were searched again, about three times as hard and from another seed. In rev-vdW-DF2 that found a state over 0.1 eV lower (3% of a mean formation energy) in 6 of them, by at most 0.8 eV. The larger ones among them had had about 50 to 65 starts on PET-MAD, where later ones have 112."], "formation_energy_eV": {"reaction": "Ti(solid) + 6 CH4(g) + 3 NH3(g) → Ti(N(CH3)2)3* + 7.5 H2(g)", "rev-vdW-DF2": 1.08, "r²SCAN+rVV10": 1.52, "optB88-vdW": 0.79, "RPBE": 4.61, "range": "3.82 eV, 191% of their mean size (0.73 eV without RPBE)", "signs": "agree"}, "in_rev-vdW-DF2": {"bonded": "Ti to 3 Si and 4 Ti; N to 1 Ti (×3)", "bonds_to_the_slab_Å": {"Ti1–Ti(s)": [2.71, 3.09, 3.09, 3.09], "Ti1–Si(s)": [2.85, 2.85, 2.85], "N6–Ti(s)": [2.16], "N15–Ti(s)": [2.16], "N24–Ti(s)": [2.16]}, "own_bonds_Å": {"Ti1–N6": 2.19, "C2–N6": 1.48, "N6–C7": 1.48, "Ti1–N15": 2.19, "C11–N15": 1.48, "N15–C16": 1.48, "Ti1–N24": 2.19, "C20–N24": 1.48, "N24–C25": 1.48}, "bader_charge_e": -0.36, "bader_charges_e": {"Ti1": 1.52, "C2": 0.29, "N6": -1.18, "C7": 0.29, "C11": 0.29, "N15": -1.18, "C16": 0.29, "C20": 0.29, "N24": -1.18, "C25": 0.29}, "work_function_eV": {"clean": 4.54, "with_it": 3.66}, "d_band_centre_of_the_bonded_atoms_when_clean_eV": 1.02, "moment_of_the_cell_μB": {"clean": 1.9, "with_it": 2.17}, "largest_move_of_a_slab_atom_Å": 0.31, "wavenumbers_cm-1": "76 85 89 97 107 109 171 172 178 189 202 203 227 234 235 241 242 247 267 275 275 297 307 308 369 370 398 495 496 512 874 874 882 992 995 995 1058 1064 1064 1071 1072 1072 1110 1110 1113 1176 1177 1183 1369 1373 1373 1397 1398 1400 1406 1415 1416 1421 1428 1429 1441 1441 1447 1447 1450 1459 2863 2863 2864 2877 2877 2880 2911 2911 2912 2929 2930 2930 3024 3024 3025 3036 3037 3038", "poses_and_their_eV_above_it_on_the_structures_mesh": [["Ti to 3 Si and 4 Ti; N to 1 Ti (×3)", 0.0], ["Ti to 3 Si and 4 Ti; N to 1 Ti (×3); C to 1 Ti; H to 1 Ti", 0.02], ["Ti to 3 Si and 3 Ti; C to 1 Ti (×2); H to 1 Ti; N to 1 Ti (×2)", 0.14], ["Ti to 3 Si and 3 Ti; C to 1 Ti; N to 1 Ti (×2)", 0.15]], "structure_Å": "Ti1 0.00 0.00 1.48; C2 2.81 0.60 2.85; H3 3.23 -0.21 2.26; H4 2.49 0.22 3.84; H5 3.61 1.34 3.02; N6 1.67 1.25 2.14; C7 1.35 2.45 2.95; H8 1.02 2.16 3.97; H9 0.57 3.05 2.48; H10 2.25 3.09 3.06; C11 -2.79 -0.05 2.96; H12 -2.38 -0.19 3.98; H13 -2.92 -1.03 2.49; H14 -3.79 0.41 3.07; N15 -1.92 0.83 2.15; C16 -1.92 2.13 2.85; H17 -2.96 2.46 3.02; H18 -1.43 2.91 2.26; H19 -1.43 2.05 3.84; C20 -0.88 -2.73 2.85; H21 -1.06 -2.26 3.84; H22 -0.65 -3.80 3.03; H23 -1.80 -2.69 2.26; N24 0.24 -2.07 2.15; C25 1.44 -2.39 2.96; H26 1.36 -1.96 3.97; H27 1.55 -3.49 3.07; H28 2.35 -2.01 2.48; Ti(s) 0.00 0.00 -1.24; Ti(s) 2.13 1.76 0.09; Ti(s) 0.46 -2.72 0.09; Ti(s) -2.59 0.96 0.09; Si(s) 2.15 -0.86 -0.19; Si(s) -1.82 -1.43 -0.19; Si(s) -0.33 2.29 -0.19"}, "doubts": ["Some of these results are doubtful; see the notes after them."], "notes_on_the_results": {"doubts": ["It has no spin in r²SCAN+rVV10, which would make the slab a stronger magnet. Its energy includes rev-vdW-DF2's change with spin less the clean slab's, of -0.04 eV.", "It had the program's warning on its electronic state: unconfirmed state."]}, "run_times": ["a search for a fragment's poses with the learned potential PET-MAD (118 atoms): 1,038 s on 16 vCPUs (AMD EPYC).", "relaxations with a learned potential, and not DFT (118 atoms): 23 s on one shared H100.", "rev-vdW-DF2 relaxation of a slab, 5 runs (90 to 118 atoms): 550 to 1,343 s each on 16 vCPUs (AMD EPYC, Intel Xeon).", "rev-vdW-DF2 single point on a slab, with a search for lower electronic states, 6 runs (90 to 118 atoms): 33 to 2,634 s each on 16 vCPUs (AMD EPYC, Intel Xeon).", "r²SCAN+rVV10 single point on a slab, with a search for lower electronic states, 2 runs (90 to 118 atoms): 150 to 279 s each on 16 vCPUs (AMD EPYC, Intel Xeon).", "optB88-vdW single point on a slab, with a search for lower electronic states, 2 runs (90 to 118 atoms): 1,746 to 1,933 s each on 16 vCPUs (Intel Xeon).", "RPBE single point on a slab, with a search for lower electronic states, 2 runs (90 to 118 atoms): 1,336 to 1,398 s each on 16 vCPUs (AMD EPYC, Intel Xeon).", "rev-vdW-DF2 force constants of an adsorbate by finite differences in the DFT code, 5 runs (118 atoms): 1,447 to 4,847 s each on 16 vCPUs (AMD EPYC, Intel Xeon)."]}